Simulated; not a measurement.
{"material": "amorphous SiO₂/largely crystalline HfO₂ with an oxide layer of 75% Na and 25% In", "family": "dipole layers between amorphous silica and largely crystalline hafnia", "design": {"dopant": "In", "codopant": "Na", "share": 75}, "added_cations_1e14_per_cm2": {"In": 1.81, "Na": 5.44}, "method": "Learned potentials made this structure. NEP89 quenched the two films, and PET-MAD relaxed them, and then, with every mass set to 25 u, melted the middle of the stack at 5000 K, held it at 3200 K for 4.5 ps, cooled it to 1400 K in 9 ps and then to 100 K, and relaxed it. r²SCAN at 500 eV (PAW, Γ point, dipole correction) then relaxed it for up to 12 steps, towards 0.12 eV/Å. Atoms tagged 0 stayed where the potentials put them, and those tagged 2 moved as one body. The undoped stacks' and crystalline oxides' values were calculated beforehand in the DFT code, with the same PAW files. A threshold shift is the vacuum step of a blank, which is the same stack with a layer of HfO₂, less this stack's.", "check_against_measurements": "This method missed its check: for six elements, differences between mean shifts were 0.32 V off, where 0.25 was allowed and predicting no change gives 0.44. That supports a large change's direction, and not its size. The other quantities are unchecked. No measured shift was compared for In. No measured shift was compared for Na.", "limits": "There is no silicon channel, gate metal or fixed charge, and the layer was put at the interface by hand. The potentials have no explicit long-range electrostatics. PET-MAD's energies favour large dipoles more than r²SCAN's do, so it probably exaggerates differences between layers. The slab's free faces can set its gap. The melt's height is fixed by an assumed volume for each oxide, which the added thickness mostly repeats.", "note": "This is one small glass. Its step scatters from glass to glass by 0.6 to 1.2 V, depending on the layer, so only the mean of many is a prediction. A state's shares are as the DFT code divides it among the atoms, and another division would give other shares.", "zero_of_the_shifts": "The blank only adds HfO₂ to HfO₂, which should shift nothing, yet its vacuum step lies 0.26 ± 0.05 V from that of the stack with no layer, for an unknown cause. So the zero of these shifts is unsure by about that much, and those from the blank were mostly more negative than the measured ones.", "threshold_shift_of_all_cells_V": {"mean": -1.382, "standard_error": 0.087, "cells": 126, "mean_from_the_stack_with_no_layer": -1.115}, "r2SCAN": {"vacuum_step_hafnia_less_silica_eV": 0.046, "slab_gap_eV": 3.113, "highest_filled_state_shares": {"Si": 0.0, "O": 0.95, "Hf": 0.05, "Na": 0.0, "In": 0.0}, "lowest_empty_state_shares": {"Si": 0.05, "O": 0.56, "Hf": 0.05, "Na": 0.06, "In": 0.3}, "threshold_shift_V": -1.206, "largest_force_left_eV_per_angstrom": 0.069, "dopants": {"In": {"effective_coordination_number": 4.38, "oxygen_bond_angstrom": 2.094, "share_of_its_oxygens_on_Si": 0.5, "share_of_its_oxygens_on_Hf": 0.5}, "Na": {"effective_coordination_number": 4.62, "oxygen_bond_angstrom": 2.423, "share_of_its_oxygens_on_Si": 0.39, "share_of_its_oxygens_on_Hf": 0.7}}, "Si_O_Si_bridges": 45, "oxygens_on_one_Si": 6, "O_O_bonds": 0}, "structure_from_the_learned_potentials": {"cell_angstrom": [10.5, 10.5, 29.0], "elements": "Si Si O O Si O Si O Si Si O O O O O O Si O O Si O O Si O O O O O Si O O O O Si O O Si Si O O Si O Si Si O O Si Si O O O O O O Si O O O O O O O Si O O Si O Si Si O O Si O O O O O O Hf O Hf O O O Hf O O O O O O O Hf O O Hf O O O Hf O Hf Hf Hf Hf O Hf O Hf Hf O Hf O O O O O Hf O O Hf Hf O O Hf Hf O O O O O O O O O Hf Hf O O O Hf O Hf Hf Na O O Na Na O O Na O In Na In Na O", "tags": "01010000111000011101111001001111111001100001110001010110001110011110111022211112211121111122122211112122122121122121211221212111121112221121111211111111111111", "positions_angstrom": [[4.026, 0.804, 6.32], [8.143, 3.658, 11.979], [7.85, 9.579, 5.474], [8.119, 6.366, 10.054], [6.425, 9.243, 6.232], [7.815, 1.216, 8.688], [9.622, 6.257, 6.149], [5.628, 2.714, 8.967], [6.676, 8.749, 10.951], [2.332, 1.583, 11.352], [3.468, 4.214, 10.278], [0.784, 2.546, 5.629], [5.471, 4.987, 5.68], [0.204, 5.222, 5.449], [9.85, 6.064, 7.768], [5.972, 7.749, 9.867], [6.919, 2.09, 9.748], [1.822, 9.726, 9.455], [6.724, 6.075, 7.741], [6.647, 6.365, 9.318], [10.468, 4.291, 9.892], [3.843, 1.347, 11.911], [0.522, 4.014, 11.404], [9.876, 7.841, 5.802], [8.093, 5.905, 5.64], [5.659, 9.619, 11.879], [2.8, 4.302, 5.568], [1.184, 4.244, 7.642], [8.202, 6.476, 11.682], [6.286, 1.312, 11.002], [1.718, 6.115, 9.372], [2.343, 1.768, 9.726], [5.337, 3.617, 14.346], [4.726, 4.064, 9.243], [5.772, 5.132, 9.894], [3.598, 0.368, 7.854], [8.024, 10.09, 8.598], [2.64, 5.632, 10.674], [7.344, 7.788, 12.119], [4.524, 2.376, 6.164], [1.084, 0.961, 5.932], [5.212, 10.276, 5.848], [9.383, 9.387, 6.044], [0.171, 7.698, 12.812], [9.721, 3.734, 12.306], [1.338, 0.366, 11.76], [1.238, 4.073, 6.03], [2.177, 0.593, 8.642], [4.113, 4.438, 7.821], [5.753, 1.054, 13.702], [6.049, 7.687, 5.833], [3.703, 6.488, 11.46], [2.629, 0.649, 5.452], [7.87, 9.534, 10.138], [6.468, 2.462, 14.285], [6.734, 9.429, 7.834], [9.28, 9.691, 7.649], [1.032, 0.646, 7.52], [7.878, 3.201, 10.445], [1.544, 2.854, 11.915], [0.558, 8.384, 11.388], [10.432, 10.447, 5.351], [4.257, 4.004, 6.264], [9.951, 8.664, 13.883], [1.469, 5.267, 11.783], [1.74, 9.43, 11.044], [1.489, 7.244, 13.67], [0.467, 5.274, 8.662], [5.326, 0.707, 12.154], [9.644, 6.513, 12.36], [3.138, 9.084, 11.673], [6.55, 6.152, 6.147], [5.416, 9.748, 22.837], [7.882, 8.329, 21.495], [2.866, 9.872, 22.95], [3.299, 9.473, 14.679], [1.355, 9.719, 19.378], [0.113, 1.318, 20.898], [2.952, 2.451, 17.61], [10.389, 9.9, 22.993], [9.718, 1.325, 22.64], [4.64, 6.554, 14.322], [10.425, 7.986, 20.839], [1.413, 8.53, 16.659], [9.485, 4.663, 22.508], [7.186, 5.447, 15.404], [4.04, 4.209, 17.01], [4.871, 1.31, 17.221], [6.375, 10.162, 19.205], [0.124, 4.616, 20.893], [2.978, 6.529, 22.878], [7.906, 4.477, 21.324], [5.904, 1.74, 18.998], [0.482, 2.988, 22.787], [8.351, 6.355, 22.968], [6.638, 9.933, 21.267], [2.369, 0.576, 17.131], [3.792, 8.858, 18.021], [5.363, 4.975, 20.812], [2.317, 7.346, 18.063], [5.446, 1.273, 21.032], [5.612, 8.08, 18.525], [4.121, 8.212, 22.389], [1.811, 2.984, 21.261], [8.143, 4.206, 16.625], [2.634, 8.238, 20.974], [1.522, 9.935, 21.344], [7.295, 6.904, 19.464], [4.173, 1.025, 22.641], [0.451, 10.065, 17.655], [9.982, 4.649, 15.681], [9.543, 8.004, 22.545], [0.291, 6.415, 22.849], [5.338, 8.268, 20.686], [2.711, 4.777, 21.034], [9.357, 0.488, 18.491], [5.699, 1.716, 23.649], [4.986, 4.846, 18.743], [3.898, 6.551, 19.058], [8.568, 2.935, 23.349], [6.847, 6.304, 21.451], [0.603, 4.51, 17.421], [7.957, 0.845, 21.92], [1.416, 3.023, 18.98], [4.24, 4.912, 22.543], [5.222, 5.242, 15.656], [0.929, 6.446, 19.182], [1.871, 5.937, 16.764], [1.685, 3.222, 16.3], [3.397, 2.989, 22.712], [9.507, 8.446, 17.77], [6.58, 3.789, 17.968], [7.628, 2.297, 19.835], [5.47, 6.741, 22.825], [2.651, 1.12, 21.12], [1.604, 6.439, 21.28], [9.497, 2.172, 19.32], [9.559, 2.989, 17.556], [5.929, 4.268, 23.329], [5.634, 6.375, 17.336], [4.137, 10.054, 16.488], [4.267, 2.928, 19.248], [9.33, 7.12, 19.102], [6.758, 2.782, 22.41], [10.101, 7.051, 15.85], [7.474, 5.13, 12.227], [10.423, 0.261, 15.792], [7.941, 0.114, 16.648], [1.623, 5.047, 14.548], [7.428, 2.41, 15.587], [9.229, 5.539, 17.932], [6.745, 7.81, 14.807], [7.501, 2.688, 13.037], [3.485, 7.783, 13.168], [5.154, 5.024, 12.402], [1.188, 9.517, 14.785], [10.307, 2.356, 15.192], [5.94, 9.11, 16.656]]}, "structure_after_r2SCAN": {"cell_angstrom": [10.5, 10.5, 29.0], "elements": "Si Si O O Si O Si O Si Si O O O O O O Si O O Si O O Si O O O O O Si O O O O Si O O Si Si O O Si O Si Si O O Si Si O O O O O O Si O O O O O O O Si O O Si O Si Si O O Si O O O O O O Hf O Hf O O O Hf O O O O O O O Hf O O Hf O O O Hf O Hf Hf Hf Hf O Hf O Hf Hf O Hf O O O O O Hf O O Hf Hf O O Hf Hf O O O O O O O O O Hf Hf O O O Hf O Hf Hf Na O O Na Na O O Na O In Na In Na O", "tags": "01010000111000011101111001001111111001100001110001010110001110011110111022211112211121111122122211112122122121122121211221212111121112221121111211111111111111", "positions_angstrom": [[4.026, 0.804, 6.32], [8.105, 3.636, 11.974], [7.85, 9.579, 5.474], [8.09, 6.343, 10.028], [6.425, 9.243, 6.232], [7.815, 1.216, 8.688], [9.622, 6.257, 6.149], [5.628, 2.714, 8.967], [6.654, 8.732, 10.931], [2.28, 1.518, 11.361], [3.446, 4.169, 10.264], [0.784, 2.546, 5.629], [5.471, 4.987, 5.68], [0.204, 5.222, 5.449], [9.85, 6.064, 7.768], [5.948, 7.751, 9.832], [6.903, 2.074, 9.75], [1.785, 9.707, 9.372], [6.724, 6.075, 7.741], [6.618, 6.36, 9.311], [10.448, 4.278, 9.875], [3.788, 1.3, 11.916], [0.486, 3.971, 11.39], [9.876, 7.841, 5.802], [8.093, 5.905, 5.64], [5.631, 9.593, 11.848], [2.8, 4.302, 5.568], [1.184, 4.244, 7.642], [8.157, 6.446, 11.656], [6.227, 1.295, 10.977], [1.709, 6.102, 9.362], [2.317, 1.742, 9.739], [5.194, 3.566, 14.201], [4.714, 4.049, 9.246], [5.741, 5.132, 9.886], [3.598, 0.368, 7.854], [8.024, 10.09, 8.598], [2.619, 5.59, 10.658], [7.302, 7.754, 12.085], [4.524, 2.376, 6.164], [1.084, 0.961, 5.932], [5.212, 10.276, 5.848], [9.383, 9.387, 6.044], [0.118, 7.694, 12.671], [9.682, 3.715, 12.298], [1.306, 0.267, 11.728], [1.238, 4.073, 6.03], [2.177, 0.593, 8.642], [4.113, 4.438, 7.821], [5.703, 1.005, 13.672], [6.049, 7.687, 5.833], [3.671, 6.48, 11.399], [2.629, 0.649, 5.452], [7.86, 9.521, 10.129], [6.358, 2.448, 14.221], [6.734, 9.429, 7.834], [9.28, 9.691, 7.649], [1.032, 0.646, 7.52], [7.87, 3.172, 10.439], [1.451, 2.766, 11.898], [0.55, 8.292, 11.22], [10.432, 10.447, 5.351], [4.257, 4.004, 6.264], [9.867, 8.744, 13.622], [1.467, 5.192, 11.767], [1.718, 9.363, 10.939], [1.395, 7.238, 13.55], [0.467, 5.274, 8.662], [5.278, 0.668, 12.127], [9.616, 6.472, 12.28], [3.147, 9.038, 11.499], [6.55, 6.152, 6.147], [5.072, 9.72, 22.614], [7.537, 8.301, 21.271], [2.522, 9.844, 22.727], [3.088, 9.574, 14.458], [1.051, 9.573, 19.096], [-0.224, 1.264, 20.68], [2.633, 2.522, 17.412], [10.045, 9.871, 22.77], [9.373, 1.297, 22.417], [4.466, 6.528, 14.191], [10.096, 8.02, 20.637], [1.118, 8.637, 16.417], [9.14, 4.634, 22.284], [6.964, 5.492, 15.199], [3.718, 4.254, 16.799], [4.589, 1.385, 16.992], [6.07, 10.172, 18.99], [-0.242, 4.529, 20.647], [2.633, 6.501, 22.654], [7.561, 4.449, 21.1], [5.565, 1.722, 18.804], [0.137, 2.96, 22.563], [8.006, 6.326, 22.745], [6.293, 9.905, 21.044], [2.075, 0.654, 16.885], [3.506, 8.986, 17.823], [5.015, 4.974, 20.585], [1.975, 7.562, 17.968], [5.101, 1.245, 20.808], [5.28, 8.105, 18.316], [3.776, 8.183, 22.165], [1.466, 2.956, 21.038], [7.915, 4.335, 16.483], [2.289, 8.21, 20.751], [1.178, 9.907, 21.12], [6.95, 6.946, 19.238], [3.828, 0.997, 22.418], [0.171, 10.184, 17.394], [9.743, 4.839, 15.571], [9.198, 7.976, 22.322], [-0.054, 6.386, 22.626], [4.988, 8.274, 20.469], [2.367, 4.748, 20.81], [9.112, 0.613, 18.249], [5.354, 1.687, 23.425], [4.646, 4.897, 18.53], [3.588, 6.64, 18.813], [8.224, 2.906, 23.126], [6.502, 6.275, 21.227], [0.335, 4.695, 17.337], [7.612, 0.816, 21.696], [1.138, 3.017, 18.827], [3.896, 4.884, 22.319], [5.01, 5.207, 15.508], [0.586, 6.472, 19.002], [1.601, 6.102, 16.672], [1.358, 3.357, 16.178], [3.052, 2.961, 22.488], [9.168, 8.549, 17.531], [6.261, 3.987, 17.708], [7.282, 2.329, 19.552], [5.125, 6.713, 22.601], [2.306, 1.092, 20.896], [1.26, 6.411, 21.056], [9.194, 2.266, 19.146], [9.314, 3.147, 17.441], [5.584, 4.24, 23.105], [5.316, 6.452, 17.092], [3.9, 10.131, 16.276], [3.962, 2.963, 19.04], [8.981, 7.259, 18.9], [6.414, 2.754, 22.186], [9.889, 7.191, 15.646], [7.431, 5.104, 12.198], [10.137, 0.364, 15.539], [7.665, 0.074, 16.499], [1.437, 5.126, 14.547], [7.276, 2.445, 15.542], [8.917, 5.662, 17.794], [6.486, 7.76, 14.844], [7.442, 2.658, 13.009], [3.366, 7.81, 13.08], [5.112, 5.048, 12.35], [0.993, 9.697, 14.558], [9.998, 2.501, 15.063], [5.659, 9.166, 16.454]]}, "run_times": ["melt and quench of 2 cells with the learned potential PET-MAD, 64 runs (158 atoms): 2,750 to 7,012 s each on 4 vCPUs (AMD EPYC, Intel Xeon).", "r²SCAN relaxation, 126 runs (158 atoms): 117 to 786 s each on 16 vCPUs (AMD EPYC, Intel Xeon).", "HSE06 single point, 4 runs (158 atoms): 365 to 646 s each on 16 vCPUs (AMD EPYC)."]}